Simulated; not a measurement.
{"formula": "BeAlB", "space_group": "F-43m", "property": "Seebeck coefficient against doping and temperature", "of": {"carriers": "holes"}, "method": {"name": "Boltzmann equation at a constant relaxation time, on HSE06's bands with spin–orbit coupling, as our own script fitted them to its levels and r²SCAN's", "program": "The DFT code and BoltzTraP2 26.3.1", "known_error": "In our tests on five undoped semimetals at 300 K, it had the wrong sign in two, and missed the measured coefficients by 8 to 79 μV/K, while it gave another, Fe₂VAl, a false gap of about 1 eV. In later tests with the DFT code on ScAs and WSi₂, whose bands overlap by over 1 eV, it had the right signs, and missed their small coefficients by up to 7 μV/K. In our tests on 16 doped crystals with gaps under 1 eV in r²SCAN, it missed 66 measured coefficients by 20 μV/K in the median, and nine in ten by under 70."}, "notes": ["BoltzTraP2 interpolated the bands from 264 k-points that symmetry leaves distinct, and misses further points near the edges by about 2 meV.", "Each mass is that of one parabolic band with as many holes and the same conductivity or Seebeck coefficient. Those are of the holes alone, and count the undoped crystal's own among them.", "While one sign of carrier conducts, the coefficient depends on how the relaxation time changes with energy, and not on its length. The second set of values has scattering in proportion to the density of states, which in doped crystals missed measurements by more, nearly always falling short, and sometimes had the wrong sign.", "The highest power factor is sought among the dopings of 10¹⁷ to 10²¹ per cm³ that give the coefficient the carriers' own sign, and leave the Fermi level within 0.5 eV of the gap.", "Doping only moves the Fermi level in the static crystal's bands, which is crude at 10²¹ per cm³. Phonon drag and polarons are left out, and whether the crystal can be so doped or so heated isn't calculated."], "caution": "Some of these results are doubtful; see the notes after them.", "structure": {"cell": {"a": 4.95}, "sites": [["Be", "4a", 0, 0, 0], ["Al", "4b", 0.5, 0.5, 0.5], ["B", "4c", 0.25, 0.25, 0.25]], "relaxed_in": "r²SCAN", "starting_structure": "a calculated one from the Materials Project"}, "values": {"net_doping_per_cm3": [1e+18, 1e+19, 1e+20, 1e+21], "seebeck_coefficient_microvolt_per_K": {"300 K": [462, 322, 140, 32], "600 K": [36, 221, 211, 64], "900 K": [16, 68, 222, 92]}, "seebeck_coefficient_with_scattering_by_density_of_states_microvolt_per_K": {"300 K": [340, 278, 110, 21], "600 K": [-124, 54, 171, 43], "900 K": [-97, -64, 146, 64]}, "conductivity_over_relaxation_time_1e18_per_ohm_m_s": {"300 K": [0.1, 0.93, 9.0, 78], "600 K": [1.1, 1.4, 8.7, 77], "900 K": [4.1, 4.1, 9.1, 76]}, "undoped_seebeck_coefficient_microvolt_per_K": {"300 K": 2, "600 K": 8, "900 K": 10}, "undoped_seebeck_coefficient_with_scattering_by_density_of_states_microvolt_per_K": {"300 K": -246, "600 K": -140, "900 K": -100}, "undoped_conductivity_over_relaxation_time_1e18_per_ohm_m_s": {"300 K": 0.042, "600 K": 1.1, "900 K": 4.1}, "undoped_carriers_of_each_sign_per_cm3": {"300 K": 2.1e+17, "600 K": 5.8e+18, "900 K": 2.2e+19}, "fermi_level_below_the_valence_band_top_eV": {"300 K": [-0.09, -0.03, 0.05, 0.29], "600 K": [-0.14, -0.11, 0.02, 0.29], "900 K": [-0.16, -0.14, -0.03, 0.27]}, "conductivity_mass_in_electron_masses": {"300 K": [0.3, 0.3, 0.31, 0.36], "600 K": [0.32, 0.32, 0.33, 0.37], "900 K": [0.34, 0.34, 0.34, 0.37]}, "seebeck_mass_in_electron_masses": {"300 K": [1.2, 1.2, 1.2, 1.1], "600 K": [1.2, 1.2, 1.2, 1.1], "900 K": [1.1, 1.1, 1.1, 1.1]}, "highest_power_factor_over_relaxation_time_1e10_W_per_m_K2_s": {"300 K": 18, "600 K": 44, "900 K": 73}, "doping_at_that_power_factor_per_cm3": {"300 K": 9e+19, "600 K": 2e+20, "900 K": 4e+20}, "seebeck_coefficient_at_that_power_factor_microvolt_per_K": {"300 K": 146, "600 K": 146, "900 K": 142}, "gap_of_these_bands_eV": 0.24}, "ground_state": {"method": "r²SCAN", "program": "dft", "energy_above_hull_meV_per_atom": 0, "magnetic_order": "none"}, "notes_on_the_results": {"notes": ["The bands are r²SCAN's, corrected by a fit to HSE06's own levels at 64 k-points. Near the edges the fit misses a point that is left out of it by about 1 meV, on average.", "The bands have a gap of 0.24 eV, against next to no gap or overlap in r²SCAN with spin–orbit coupling.", "Within 0.3 eV of their top, the valence bands have maxima at Γ (one valley, shared by 3 bands).", "If the real crystal has a gap, even HSE06 may leave it too narrow or closed, since the structure was relaxed without one, which can move the bonds that set it.", "The undoped crystal's own electrons and holes change the coefficient by 10 μV/K or more up to 10¹⁸ per cm³ at 300 K, up to 10¹⁹ at 600 K and up to 10²⁰ at 900 K, and the second set's often at heavier doping and lower temperature too. Those values hang on the gap, and on giving electrons and holes the same relaxation time.", "The undoped values hang on the gap, and the coefficient above all on the assumption that electrons and holes have the same relaxation time. At 300, 600 and 900 K the two sets disagree even in its sign, so the bands alone don't settle it.", "The remaining notes are on the crystal's structure and ground state.", "The ground state's bands, in r²SCAN, touch or overlap only slightly, and that functional can close a real gap."]}, "run_times": {"this_property": ["r²SCAN+SOC single point with band energies, 6 runs (3 atoms, 12×12×12 k-mesh): from 6 s (bands at 16 k-points) to 15 s (bands at 99 k-points) on 4 vCPUs (Intel Xeon), summing to 54 s.", "Gaussian-process model of a hybrid's correction to the bands, 3 runs: 1 to 2 s each on 4 vCPUs (AMD EPYC), summing to 4 s.", "HSE06+SOC single point with band energies, 2 runs (3 atoms, 6×6×6 k-mesh, light settings): 9 s (bands at 28 k-points) and 12 s (bands at 20 k-points) on 16 vCPUs (AMD EPYC).", "BoltzTraP2, band interpolation and Boltzmann transport (3 atoms, 8 bands, 264 irreducible k-points): 32 s on 4 vCPUs (AMD EPYC).", "BoltzTraP2, band interpolation and search for valleys (3 atoms, 8 bands, 264 irreducible k-points): 43 s on 4 vCPUs (AMD EPYC).", "Together these used 14 vCPU-minutes."]}}